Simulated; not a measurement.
{"formula": "Y6C2OSe3", "space_group": "C2/m", "property": "electric field gradients and quadrupole couplings", "method": {"name": "r²SCAN", "program": "dft", "known_error": "In our tests on 74 crystals, 83 quadrupole couplings of various elements lay typically 10% from the measured ones, and within 25% four times in five, though small ones can be far off."}, "notes": ["The gradients are for atoms at rest. Vzz is the tensor's principal value of largest size. A coupling is the size of eQVzz/h, for the isotope's tabulated quadrupole moment Q (Stone, IAEA, INDC(NDS)-0833, 2021). A site's number counts its element's sites in the structure's order."], "caution": "Some of these results are doubtful; see the notes after them.", "values": {"sites": {"Y1": {"Vzz_1e21_V_per_m2": 9.33, "asymmetry": 0.21}, "Y2": {"Vzz_1e21_V_per_m2": 1.84, "asymmetry": 0.31}, "Y3": {"Vzz_1e21_V_per_m2": -9.7, "asymmetry": 0.08}, "C": {"Vzz_1e21_V_per_m2": -0.18, "asymmetry": 0.46}, "O": {"Vzz_1e21_V_per_m2": 0.83, "asymmetry": 0.6, "Vzz_axis": "along b", "isotope": "17O", "quadrupole_coupling_size_MHz": 0.515, "highest_NQR_line_MHz": 0.146}, "Se1": {"Vzz_1e21_V_per_m2": 6.28, "asymmetry": 0.26}, "Se2": {"Vzz_1e21_V_per_m2": 5.57, "asymmetry": 0.05}}}, "structure": {"cell": {"a": 16.893, "b": 3.737, "c": 7.792, "beta": 106.75}, "sites": [["Y", "4i", 0.1601, 0, 0.1132], ["Y", "4i", 0.1765, 0, 0.5563], ["Y", "4i", 0.4861, 0, 0.7692], ["C", "4i", 0.3368, 0, 0.6739], ["O", "2a", 0, 0, 0], ["Se", "2c", 0, 0, 0.5], ["Se", "4i", 0.3358, 0, 0.1668]], "relaxed_in": "r²SCAN", "starting_structure": "a calculated one from the Alexandria database"}, "ground_state": {"method": "r²SCAN", "program": "dft", "energy_above_hull_meV_per_atom": 54, "magnetic_order": "none"}, "notes_on_the_results": {"notes": ["By Löwdin's projections, O's p orbital along the axis of Vzz holds 1.66 electrons, and the two across it 1.67 each on average. These counts move charge from anions to cations, so they compare only between sites with like neighbours, and to about 0.03 electron. In our tests an imbalance of under 0.2 electron followed the gradient poorly.", "At Y1, Y2, Y3, C, Se1 and Se2, a coarser mesh of k-points may change the gradient by up to a quarter, or by 0.04 × 10²¹ V/m² where it is small."]}, "run_times": {"this_property": ["r²SCAN single point with electric field gradients, 2 runs (12 atoms): 12 s (405 k-points) and 29 s (864 k-points) on 16 vCPUs (AMD EPYC).", "r²SCAN single point (12 atoms, 405 k-points): 18 s on 16 vCPUs (AMD EPYC).", "Together these used 16 vCPU-minutes."]}}